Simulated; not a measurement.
{"material": "A free film of brookite (Pbca) TiO2 with (100) faces, 6 layers of cations thick, at its crystal's own lattice, with 1 × (NH3 taken up) on each face of the cell", "series": ["A free film of brookite (Pbca) TiO2 with (100) faces, 6 layers of cations thick, at its crystal's own lattice, with both faces ended alike. What changes is the ending."], "method": "Plane-wave PAW DFT in VASP 6.6.1, with static nuclei and a 600 eV cutoff, on a neutral periodic film of Ti12O24H6N2 with 14 Å of vacuum and a dipole correction. It was cut from the crystal's r²SCAN+rVV10 structure (indexed on a cell of 9.167, 5.441 and 5.123 Å at 90.0°, 90.0° and 90.0°), with a face of 5.123 × 5.441 Å at 90.0°. Energies are on a 2×2 k-mesh that is shifted off Γ. Levels are on a 2×2 one with Γ, which can miss a band's edge, and so are HSE06's energies, as differences from r²SCAN+rVV10's. One-shot HSE06 is HSE06's energy and levels on r²SCAN+rVV10's orbitals, without self-consistency. There is no vibrational energy, substrate or electrode. The learned potential PET-MAD, with an electrostatic term of ours, relaxed 660 arrangements of a face on 2 cuts of the crystal, with the inside held, and then 20 whole films. With its steps, r²SCAN+rVV10 relaxed 1 structure. No larger cell was searched, and no other phase unless the film fell into it. Every atom was free, with no symmetry. The other functionals' values are single points on that structure and on its crystal's. By our own marks, a film keeps its phase if at most a twentieth of its middle layers' bonds break, as few are new, and as vectors they lie within 0.35 Å of the crystal's on average. A bond that moves by over 1.2 Å counts as broken.", "known_errors": ["r²SCAN+rVV10's adsorption energies of water, with no vibrations, against 10 heats measured on oxides' powders: 39% off on average (our mark is 25%), and 10 are too large in size; the changes between them are 59% off (mark 50%), and 26 of 33 go the right way. This missed our marks.", "r²SCAN+rVV10's adsorption energies of water and ammonia, with no vibrations, against 6 from thermal desorption off single faces of TiO2 and MgO: 24% off on average (our mark is 25%), and 5 are too large in size; the changes between them are 40% off (mark 50%), and 6 of 6 go the right way. This met our marks.", "r²SCAN+rVV10's surface energies with water, against 7 measured on powders: 62% off on average (our mark is 25%), and 0 are too large in size; the changes between them are 92% off (mark 50%), and 13 of 17 go the right way. This missed our marks.", "The crystals' ionisation energies in HSE06, one-shot or self-consistent, against 9 from photoemission on oxides and GaN: 7% off on average (our mark is 10%), and 3 are too large in size; the changes between them are 71% off (mark 50%), and 24 of 27 go the right way. This missed our marks.", "A search with twice the effort, from another seed, found a lower form, by over 0.02 J/m², in 3 of 34 films with an ending or moved ions that keep their phase. The largest gain was 0.09 J/m², or 8% of their mean surface energy.", "The records give the forms so found, but a film with no such start may have missed as much.", "With hydrogen on the faces, the levels depend on which of several nearly tied arrangements is lowest. In 33 of our first 94 watered films with several forms, those within 0.1 eV of each other differed by over 0.5 eV in the vacuum's step, and by up to 1.9 eV, or 30% of an ionisation energy.", "In PBEsol, Quantum ESPRESSO's energies for each area differ from VASP's by 1.1% on average, in 82 of our bare films.", "On average over the 83 of our bare TiO2 films that had both, one-shot HSE06 differs from self-consistent HSE06 by 1.2% in the energy for each area, -0.04 eV (-0.4%) in the ionisation energy and +0.40 eV (+10.1%) in the gap.", "All these functionals put the anatase, brookite and α-PbO₂-type crystals under rutile, but calorimetry has the first two 27 and 7 meV per cation over it (Ranade et al., 2002), so comparisons of TiO2's phases are biased against rutile."], "thickness_at_the_crystal's_density_nm": 1.38, "r²SCAN+rVV10_phase": "Of the 36 bonds that its middle has as cut, it has broken 0, and it has made 0 new. As vectors they lie 0.07 Å from the crystal's. The coordination there is 5.8. So it keeps its phase.", "energies": {"about": "The film's energy over that of its crystal and the gases, for the area of its two faces, so it's their mean. The cell takes up 2 NH3, as free molecules at 0 K.", "surface_energy_J_per_m2": {"r²SCAN+rVV10": 0.488, "r²SCAN": 0.368, "PBEsol": 0.232, "LDA": 0.209, "one-shot HSE06": 0.28, "HSE06": 0.284, "spread_as_percent_of_the_main_value": 57}, "the_compound's_usual_phase": "rutile (P4₂/mnm)", "the_film's_energy_over_that_phase's_crystal_and_the_gases_meV_per_cation": {"r²SCAN+rVV10": 125.8, "r²SCAN": 78.0, "PBEsol": 25.3, "LDA": 28.9, "one-shot HSE06": 38.4, "HSE06": 40.6}, "its_own_crystal's_part_of_that_meV_per_cation": {"r²SCAN+rVV10": -15.8, "r²SCAN": -28.7, "PBEsol": -41.9, "LDA": -31.7, "one-shot HSE06": -42.7, "HSE06": -41.7}, "coverage": "3.59 × (NH3 taken up) per nm²", "energy_of_the_change_from_the_bare_film_eV": {"for": "each (NH3 taken up)", "r²SCAN+rVV10": -1.539, "r²SCAN": -1.365, "PBEsol": -1.352, "LDA": -1.741, "one-shot HSE06": -1.208, "HSE06": -1.217, "methods_agree_on_the_sign": "yes"}}, "r²SCAN+rVV10_stress": {"about": "The film's stress beyond its crystal's, as the mean of its two faces. It's positive where a face would shrink, and x is along the cell's first axis.", "surface_stress_N_per_m": {"xx": -3.51, "yy": -1.72, "xy": 0.0}}, "levels_eV": {"the_top's_vacuum_over_the_bottom's": {"r²SCAN+rVV10": 0.0, "r²SCAN": 0.0, "PBEsol": 0.0, "LDA": 0.0, "HSE06": 0.0}, "about_the_edges": "Against the vacuum beside each face. The film's own edges are its last filled and first empty levels, wherever in the film they lie. The crystal's edges are those of the bulk, placed by the mean potential at the middle layers' cations, so they leave out surface states and confinement.", "the_film's_own_edges": {"r²SCAN+rVV10": {"top": {"ionisation_energy": 6.19, "electron_affinity": 3.48}, "bottom": {"ionisation_energy": 6.18, "electron_affinity": 3.48}, "gap": 2.71}, "one-shot HSE06": {"top": {"ionisation_energy": 6.89, "electron_affinity": 2.64}, "bottom": {"ionisation_energy": 6.88, "electron_affinity": 2.63}, "gap": 4.25}, "HSE06": {"top": {"ionisation_energy": 6.92, "electron_affinity": 3.05}, "bottom": {"ionisation_energy": 6.91, "electron_affinity": 3.05}, "gap": 3.86}}, "the_crystal's_edges": {"r²SCAN+rVV10": {"top": {"ionisation_energy": 6.12, "electron_affinity": 3.41}, "bottom": {"ionisation_energy": 6.12, "electron_affinity": 3.41}, "gap": 2.72}, "one-shot HSE06": {"top": {"ionisation_energy": 6.83, "electron_affinity": 2.59}, "bottom": {"ionisation_energy": 6.83, "electron_affinity": 2.58}, "gap": 4.25}, "HSE06": {"top": {"ionisation_energy": 6.86, "electron_affinity": 3.0}, "bottom": {"ionisation_energy": 6.86, "electron_affinity": 2.99}, "gap": 3.86}}, "change_in_the_crystal's_ionisation_energy_from_the_bare_film_as_the_faces'_mean": {"r²SCAN+rVV10": -1.89, "one-shot HSE06": -1.89, "HSE06": -1.92, "methods_agree_on_the_sign": "yes"}}, "r²SCAN+rVV10_structure": {"about": "Coordinations are Hoppe's effective ones, with their weighted bond lengths. An anion's charge is Bader's, with its hydrogens'. A face's anions are those down to 1.2 Å under its outer layer of cations.", "space_group_within_0.05_A": "P2_1", "its_cut_leaves_two_like_faces": true, "the_crystal": {"coordination": 5.8, "bond_A": 1.943, "bader_charge_e": 2.35, "anions": ["16 O on 3 cations at 1.96 Å, -1.18 e"]}, "layers_of_cations_from_the_top": {"coordination": [4.9, 5.9, 5.8, 5.8, 5.9, 4.9], "bond_A": [1.895, 1.94, 1.944, 1.944, 1.94, 1.895], "bader_charge_e": [2.27, 2.35, 2.35, 2.35, 2.35, 2.27]}, "spacings_between_them_A": [2.306, 2.218, 2.345, 2.218, 2.306], "their_changes_from_the_crystal's_percent": [-2.5, -0.1, -0.8, -0.1, -2.5], "each_face's_anions_and_any_foreign_ones_inside": {"top": ["1 NH3 on 1 cation at 2.21 Å, +0.09 e", "2 O on 2 cations at 1.86 Å, -1.12 e", "4 O on 3 cations at 1.95 Å, -1.17 e"], "bottom": ["1 NH3 on 1 cation at 2.21 Å, +0.09 e", "2 O on 2 cations at 1.86 Å, -1.12 e", "4 O on 3 cations at 1.95 Å, -1.17 e"]}, "cell_A": [[5.123, 0.0, 0.0], [0.0, 5.441, 0.0], [0.0, 0.0, 30.4]], "fractional_positions": {"H": "0.0311 0.4265 0.7690; 0.7680 0.4229 0.7385; 0.9843 0.1954 0.7340; 0.5133 0.6952 0.2660; 0.7297 0.9225 0.2615; 0.4667 0.9263 0.2310", "N": "0.9626 0.3812 0.7387; 0.5350 0.8810 0.2613", "O": "0.4472 0.6541 0.7215; 0.9425 0.8721 0.7188; 0.3044 0.8498 0.6504; 0.8073 0.6424 0.6503; 0.6734 0.1544 0.6498; 0.1770 0.3501 0.6487; 0.0340 0.1088 0.5811; 0.5372 0.3883 0.5807; 0.5356 0.8908 0.5693; 0.0342 0.6079 0.5691; 0.1837 0.8514 0.5028; 0.6836 0.6485 0.5026; 0.8140 0.1485 0.4974; 0.3139 0.3514 0.4972; 0.4635 0.1078 0.4309; 0.9621 0.3907 0.4307; 0.9605 0.8883 0.4193; 0.4637 0.6086 0.4190; 0.3208 0.8500 0.3513; 0.8243 0.6542 0.3502; 0.6905 0.1422 0.3497; 0.1934 0.3498 0.3496; 0.5553 0.3718 0.2812; 0.0505 0.1539 0.2786", "Ti": "0.1486 0.6285 0.6905; 0.6518 0.8599 0.6842; 0.3622 0.1123 0.6130; 0.8679 0.3833 0.6101; 0.8557 0.8949 0.5386; 0.3597 0.6023 0.5386; 0.6419 0.3949 0.4614; 0.1379 0.1022 0.4614; 0.6297 0.8832 0.3900; 0.1355 0.6121 0.3870; 0.8459 0.3597 0.3158; 0.3491 0.1283 0.3095"}}, "run_times": ["a crystal's r²SCAN+rVV10 relaxation in VASP, with steps from PET-MAD (24 atoms): 976 s on 16 vCPUs (Intel Xeon).", "a search of the faces with the learned potential PET-MAD, 6 runs (36 to 44 atoms): 161 to 414 s each on 16 vCPUs (AMD EPYC, Intel Xeon).", "a film's r²SCAN+rVV10 relaxation in VASP, with steps from PET-MAD, 2 runs (36 to 44 atoms): 699 to 1,456 s each on 16 vCPUs (AMD EPYC, Intel Xeon).", "relaxations with the learned potential PET-MAD, 2 runs (36 to 44 atoms): 31 to 33 s each on 8 vCPUs (AMD EPYC).", "a film's single points in VASP, in r²SCAN+rVV10, r²SCAN, PBEsol and the LDA, with Bader's charges by critic2, 2 runs (36 to 44 atoms): 564 to 957 s each on 16 vCPUs (AMD EPYC, Intel Xeon).", "a film's one-shot HSE06 single point in VASP, after one in r²SCAN+rVV10, 2 runs (36 to 44 atoms): 364 to 376 s each on 16 vCPUs (AMD EPYC).", "a film's HSE06 single point in VASP, after one in r²SCAN+rVV10, 2 runs (36 to 44 atoms): 2,184 to 2,747 s each on 32 vCPUs (AMD EPYC).", "a crystal's single points in VASP, in r²SCAN+rVV10, r²SCAN, PBEsol and the LDA, with Bader's charges by critic2, 2 runs (6 to 24 atoms): 170 to 459 s each on 8 vCPUs (AMD EPYC).", "a crystal's one-shot HSE06 single point in VASP, after one in r²SCAN+rVV10, 2 runs (24 atoms): 167 to 318 s each on 16 vCPUs (AMD EPYC).", "a crystal's HSE06 single point in VASP, after one in r²SCAN+rVV10, 3 runs (6 to 24 atoms): 2,179 to 6,388 s each on 32 vCPUs (AMD EPYC).", "a crystal's single points in VASP, in r²SCAN+rVV10, r²SCAN, PBEsol and the LDA, with Bader's charges by critic2 (24 atoms): 640 s on 16 vCPUs (AMD EPYC).", "a crystal's r²SCAN+rVV10 relaxation in VASP, with steps from PET-MAD (6 atoms): 218 s on 8 vCPUs (AMD EPYC).", "a crystal's one-shot HSE06 single point in VASP, after one in r²SCAN+rVV10 (6 atoms): 351 s on 8 vCPUs (AMD EPYC).", "a molecule's r²SCAN+rVV10 relaxation in VASP, and its single points in the other functionals (4 atoms): 344 s on 16 vCPUs (Intel Xeon)."]}